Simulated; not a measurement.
{"formula": "CdTe", "space_group": "P6_422", "property": "point defect", "of": {"defect": "interstitial H"}, "method": {"name": "r²SCAN+rVV10 supercell at one k-point, searched from several starting structures in PBEsol, corrected for its size, and set against HSE06's band edges", "program": "VASP 6.6.1, with our DFT code for the band edges and the permittivity, and pydefect 0.10.1 for the correction", "known_error": "Hydrogen's levels were 0.07 eV from measured ones on average in eight semiconductors; formation energies were 0.5 eV off for Schottky and Frenkel pairs, nearly all in halides, and a like calculation of neutral oxygen vacancies was 0.8 eV off."}, "notes": ["Charges from +1 to −1 were calculated, in a supercell of 54 atoms whose images lie 13.0 Å apart. There, at one mean-value k-point, away from Γ, VASP relaxed eleven defect structures with PBEsol, and then, with r²SCAN+rVV10, the best at each charge that the defect held. A relaxation stops, often at its first step in the second functional, once it is predicted to gain under 4 meV more in the first or 8 meV in the second, and that gain is counted. One that runs out of steps may have up to 50 meV left. The size correction (after Kumagai and Oba) uses a static permittivity of 17.2 to 17.9 by axis.", "H₂ is taken as no richer than at 1000 K and 1 bar, and all else is at 0 K.", "Only the nearest neighbours are listed, so longer bonds may be left out.", "The remaining notes are on the crystal's structure and ground state.", "A real form can lie above another if it is made at high pressure or temperature. DFT can also misrank two forms, as r²SCAN puts rutile above anatase, and hcp Co above bcc.", "Without spin–orbit coupling, a narrow gap in r²SCAN+rVV10 of a compound of Sb, Te, Hg or Tl can be too wide as well as too narrow."], "structure": {"cell": {"a": 4.526, "c": 10.426}, "sites": [["Cd", "3c", 0.5, 0, 0], ["Te", "3d", 0.5, 0, 0.5]], "relaxed_in": "r²SCAN+rVV10", "starting_structure": "a calculated one from the Materials Project"}, "values": {"host_band_gap_eV": 0.92, "stable_charges": [1, 0], "transition_levels": [{"charges": "+1/0", "above_valence_band_eV": 0.92, "below_conduction_band_eV": 0.0, "kind": "shallow donor"}], "formation_energy_with_fermi_level_at_valence_band_top_eV": {"+1": 0.99, "0": 1.9, "-1": 2.99}, "formation_energy_with_fermi_level_in_mid_gap_eV": 1.45, "growth_for_these_energies": {"favours_the_defect": "most", "chemical_potentials_from_elements_at_0_K_eV": {"H": -0.71}, "in_equilibrium_with": ["H₂ gas at 1000 K and 1 bar"]}}, "ground_state": {"method": "r²SCAN+rVV10", "program": "our DFT code", "energy_above_hull_meV_per_atom": 72, "magnetic_order": "none"}, "notes_on_the_results": {"notes": ["Aligned by the mean electrostatic potential, HSE06's valence-band top lies 0.20 eV below r²SCAN+rVV10's, and its conduction-band bottom 0.10 eV above r²SCAN+rVV10's, whose gap is 0.62 eV with the supercell's settings. These values leave out spin–orbit coupling, which narrows the ground state's gap by 0.09 eV. Unless it is said below, a deep level stays put while those edges move, so its depth changes by that edge's shift.", "The level (+1/0) is shallow: no deeper state of its electron was found by a search that began in PBEsol, and a hydrogen-like model with a calculated band mass of 0.089 free-electron masses binds it by under 0.01 eV. No negative state was found to be stable in the gap (though the crossing (+1/−1) lies only 0.08 eV inside the conduction band).", "At a charge of +1, it has 1 Te at 1.68 Å, and one Cd atom has moved 1.2 Å away from it.", "At a charge of −1 it or the atoms near it can rearrange, but the best such structure that was found misses being stable by 0.17 eV where it comes nearest: it has 2 Cd at 1.87 Å.", "The remaining notes are on the crystal's structure and ground state.", "The crystal's relaxation began in space group P3_121 with 6 atoms in the primitive cell, and ended within 0.03 Å of the higher symmetry of space group P6_422.", "The crystal lies 72 meV per atom above another structure of this formula, a measured one (COD 9008840) in space group F-43m."]}, "run_times": {"this_property": ["Our DFT code, r²SCAN single point, 2 runs (6 atoms): 9 s (75 k-points) and 12 s (243 k-points) on 4 vCPUs (AMD EPYC).", "Our DFT code, r²SCAN single point with band energies, 2 runs (6 atoms, 144 k-points): 11 s (bands at 6 k-points) and 19 s (bands at 70 k-points) on 4 vCPUs (AMD EPYC).", "Our DFT code, HSE06 single point with band energies (6 atoms, 72 k-points, bands at 1 k-point): 45 s on 16 vCPUs (AMD EPYC).", "Our DFT code, r²SCAN single point with band energies (6 atoms, 144 k-points, bands at 4 k-points): 11 s on 4 vCPUs (AMD EPYC).", "Our DFT code, r²SCAN DFPT Γ-point phonons, permittivity and Born charges with their ground state (6 atoms, 144 k-points, further k-points of its own for the field's response): 56 s on 16 vCPUs (AMD EPYC).", "pydefect, finite-size charge corrections, 11 runs: 2 to 3 s each on 4 vCPUs (AMD EPYC), summing to 29 s.", "Its runs, timed or not, include those on the perfect crystal, and any on an element, but not those behind its hull of competing phases."]}}